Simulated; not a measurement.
{"formula": "TiZn3", "space_group": "P6_3/mmc", "property": "orbital make-up of the electronic states", "method": {"name": "r²SCAN, with Löwdin's projections of the states", "program": "our DFT code", "known_error": "In our tests on 61 crystals, our DFT code and VASP agreed within 0.05 eV on a centre and 1 point on a share nine times in ten, but another choice of orbitals often changes a share by 10 to 60% of itself, and typically moves a centre by 0.1 eV, or by 0.3 for an early metal's d and 0.7 for a metal's p."}, "notes": ["Our DFT code projects the states on free atoms' orbitals, made orthogonal by Löwdin's method, and our own script averages over energy, so counts and shares are approximate.", "A shell's centre is the mean energy of the middle 80% of its filled states, over all its element's atoms, and its marks are the means around their 10% and 90% points. Its count includes its share of the bonds, so a formally empty shell has one too.", "In our tests against measurement (in arXiv:1505.05245 and arXiv:2007.11150), r²SCAN put the d states of Zn and Cd 1.6 to 3.2 eV too high.", "Energies are from the Fermi level, and states are counted down to −17 eV. A shell may have gaps between its marks, so its centre is a mean and needn't be a level. Weight in a distant band can pull a mark far out, and the centre too.", "Densities of states are of both spins, and are converged to about 5%, except beside narrow peaks and in dips. Those at the Fermi level are averaged over about 0.1 eV, so beside a steep edge they take in its tail.", "The rest of the states lies in shells that aren't named, such as most elements' outer s, or in no orbital, as between the atoms. Most metals' empty p shells aren't projected on, so their neighbours' counts and shares take in part of that weight."], "structure": {"cell": {"a": 5.568, "c": 4.295}, "sites": [["Ti", "2c", "1/3", "2/3", 0.25], ["Zn", "6h", 0.8356, 0.6712, 0.25]], "relaxed_in": "r²SCAN", "starting_structure": "a calculated one from the Open Quantum Materials Database"}, "values": {"filled_shells": {"Ti 3d": {"electrons_per_atom": 3.5, "centre_eV": -1.51, "lower_mark_eV": -5.1, "upper_mark_eV": -0.3}, "Zn 3d": {"electrons_per_atom": 10.0, "centre_eV": -7.54, "lower_mark_eV": -8.1, "upper_mark_eV": -7.0}}, "states_at_the_fermi_level_per_eV_per_atom": 0.48, "mean_states_per_eV_per_atom_in_ranges_from_the_fermi_level": {"−1.5 to 0 eV": 0.54, "−0.3 to 0 eV": 0.49, "0 to 0.3 eV": 0.37, "0 to 1.5 eV": 0.65}, "shares_at_the_fermi_level_percent": {"Ti 3d": 72, "Zn 3d": 2, "the rest": 25}, "states_at_the_fermi_level_per_eV_per_atom_of_its_element": {"Ti 3d": 1.38, "Zn 3d": 0.014}}, "ground_state": {"method": "r²SCAN", "program": "our DFT code", "energy_above_hull_meV_per_atom": 5, "magnetic_order": "none"}, "notes_on_the_results": {"notes": ["Within 1.5 eV of the Fermi level the density of states, per eV and atom and averaged over about 0.1 eV, is highest (1.25) at +1.20 eV. It stays above half of that from +0.73 to +1.43 eV. Within 1.5 eV of the Fermi level it is lowest (0.33) at +0.20 eV."]}, "run_times": {"this_property": ["Our DFT code, r²SCAN single point with density of states (8 atoms, 8×8×8 k-mesh, 2,940-point k-mesh for the density of states): 17 s on 4 vCPUs (AMD EPYC)."]}}